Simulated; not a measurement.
{"formula": "MoMn3Ga2C2", "space_group": "P3m1", "property": "Bader charges", "method": {"name": "r²SCAN, with Bader's analysis of the density", "program": "our DFT code", "known_error": "In our tests on over 100 crystals, our DFT code's and VASP's mean charges of an element differed by 0.01 e in the median, and by about 0.3 e at most, in perchlorates, where our DFT code's match a calculation with all the electrons."}, "notes": ["A Bader charge is not an oxidation state: in a salt it's usually smaller, and in an alloy it also counts how the atoms share the space.", "Our own script averages the atoms' charges, and gives any maximum of the density on a bond between two like atoms of a non-metal or metalloid to those atoms.", "Electrons between the atoms, as in an electride, count as an atom's unless the density has a maximum there.", "The remaining notes are on the crystal's structure and ground state.", "r²SCAN can give a metal moments that are too large, or that the real one lacks, and can choose the wrong order."], "caution": "The crystal's structure or ground state is in some doubt; see the notes after the results.", "values": {"mean_charges_e": {"Mo": 0.8, "Mn": 0.84, "Ga": -0.26, "C": -1.39}, "mean_basin_volumes_Å3": {"Mo": 13.5, "Mn": 9.9, "Ga": 16.3, "C": 9.4}}, "structure": {"cell": {"a": 2.94, "c": 12.626}, "sites": [["Mo", "1a", 0, 0, 0], ["Mn", "1a", 0, 0, 0.3324], ["Mn", "1b", "1/3", "2/3", 0.4968], ["Mn", "1b", "1/3", "2/3", 0.8196], ["Ga", "1a", 0, 0, 0.6587], ["Ga", "1b", "1/3", "2/3", 0.1704], ["C", "1c", "2/3", "1/3", 0.4151], ["C", "1c", "2/3", "1/3", 0.9006]], "relaxed_in": "r²SCAN", "starting_structure": "a calculated one from the Open Quantum Materials Database"}, "ground_state": {"method": "r²SCAN", "program": "our DFT code", "energy_above_hull_meV_per_atom": 34, "magnetic_order": "antiferromagnetic", "kind_of_order_is_decided_in_this_method": false}, "notes_on_the_results": {"notes": ["The remaining notes are on the crystal's structure and ground state.", "The magnetic order is undecided, since the lowest states are too close to rank with confidence."]}, "run_times": {"this_property": ["Our DFT code, r²SCAN single point with Bader charges (16 atoms, 578 k-points, spin-polarised): 44 s on 16 vCPUs (AMD EPYC)."]}}